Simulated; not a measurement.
{"formula": "Ba2SnTe5", "space_group": "Pnma", "property": "surface energy and work function", "of": {"face": "(0 1 0)", "terminations": ["Ba, with Te at 1.13 Å beneath it as cut", "Te, with Te at 0.15 Å beneath it as cut"]}, "method": {"name": "r²SCAN+rVV10 on a slab", "program": "dft", "known_error": "In our r²SCAN tests, work functions were 0.2 eV too low on average and up to 0.7 (37 faces of 16 crystals), and five elements' mean surface energies within 21% of measurement; compounds' are untested."}, "notes": ["The surface stress is rough: in our test on one face of a metal, it went from 0.8 to 1.9 N/m with the mesh and the thickness.", "The cut breaks 16.7 Ba–Te (3.59 to 3.62 Å) bonds per nm², for the two new faces together.", "The slab's two sides differ, so its energy and stress are their means, and any pair of numbers is in the order of the terminations.", "The slab is bare and stoichiometric. A learned potential (PET-OMat) chose its cut and starting positions, from which r²SCAN+rVV10 relaxed it, with its middle held. A reconstruction may have been missed, and no other thickness was tried.", "The values leave out spin–orbit coupling."], "caution": "Some of these results are doubtful; see the notes after them.", "values": {"mean_surface_energy_J_per_m2": 0.73, "work_function_eV": [3.53, 5.79], "mean_tensile_surface_stress_averaged_over_directions_N_per_m": 1.1, "outer_atoms_move_out_from_slab_middle_A": [{"Ba": -0.31}, {"Te": 0.09}]}, "structure": {"cell": {"a": 6.897, "b": 24.376, "c": 6.963}, "sites": [["Ba", "8d", 0.0061, 0.0996, 0.011], ["Sn", "4c", 0.3963, 0.25, 0.0873], ["Te", "4c", 0.4902, 0.25, 0.4821], ["Te", "8d", 0.0086, 0.1459, 0.5174], ["Te", "8d", 0.1442, 0.0031, 0.643]], "relaxed_in": "r²SCAN+rVV10", "starting_structure": "a calculated one from the Materials Project", "slab": {"atoms": 32, "thickness_A": 24.4, "surface_cell": {"a": 6.9, "b": 6.96, "gamma": 90.0}}}, "ground_state": {"method": "r²SCAN+rVV10", "program": "dft", "energy_above_hull_meV_per_atom": 5, "magnetic_order": "none"}, "notes_on_the_results": {"notes": ["Relaxing moves Te atoms by up to 1.1 Å, so the values are of a face that has rearranged, and may no longer end as it was cut.", "Another cut of this face gives 0.65 J/m².", "The remaining notes are on the crystal's structure and ground state.", "The crystal lies 5 meV per atom above another structure of this formula, in space group P2_1/c.", "The ground state's bands, in r²SCAN+rVV10, touch or overlap only slightly, and that functional can close a real gap."]}, "run_times": {"this_property": ["The learned potential PET-OMat, first guess at the structure, which DFT may not use (32 atoms): 10 s on 4 vCPUs (AMD EPYC).", "The learned potential PET-OMat, screening and relaxations of candidate slabs, 3 runs (at most 112 atoms): from 2.1 min (1 face) to 9.4 min (13 faces) on 16 vCPUs (AMD EPYC), summing to 14 min.", "r²SCAN+rVV10 relaxation in a fixed cell, 5 runs (cell with vacuum): from 2.3 min (32 atoms, 36 k-points, 7 steps) to 8.3 min (64 atoms, 12 k-points, 12 steps) on 16 vCPUs (AMD EPYC), summing to 21 min.", "r²SCAN+rVV10 single point, 8 runs: from 53 s (32 atoms, 192 k-points) to 4.2 min (64 atoms, 24 k-points, cell with vacuum) on 16 vCPUs (AMD EPYC), summing to 15 min.", "r²SCAN+rVV10 single point with band energies, 2 runs (cell with vacuum): 2.1 min (32 atoms, 64 k-points, bands at 16 k-points) and 4.4 min (64 atoms, 24 k-points, bands at 10 k-points) on 16 vCPUs (AMD EPYC).", "Together these used 15 vCPU-hours.", "These runs were for 5 cuts of its faces together."]}}